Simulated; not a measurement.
{"formula": "WCrAl2", "space_group": "P4mm", "property": "optical response and colour of a metal", "method": {"name": "r²SCAN", "program": "dft", "known_error": "In our tests on 21 metals, its reflectance near 633 nm missed the measured one by 4 percentage points in the median, but by 19 to 28 in copper, TiN and AuAl₂, and in an earlier test by 38 in VN."}, "notes": ["The spectrum is that of independent particles, without local fields or spin–orbit coupling. The free electrons' damping isn't calculated, but taken as 0.1 eV. The transitions between bands are smeared by 0.1 eV, and their lifetimes, which would smooth peaks and dips, are left out.", "A reflectance is a flat surface's at normal incidence, and the colour is that of its mirror reflection in daylight. They and ε are means over polarisations. The film is free-standing and has that mean ε, and the sunlight is AM1.5G. The sphere is far smaller than the wavelength, and a value for a range is a mean over photon energy.", "The lowest plasmon is taken as the first energy at which ε₁ rises through zero with an ε₂ under 2, or under 5 if that zero is sharp. The strongest peak of energy loss can lie far higher. Over 8 eV ε₁ often grazes zero, so the plasmon can be many eV wide, and another zero could have counted. Its energy hasn't been tested against measurement.", "The remaining notes are on the crystal's structure and ground state.", "r²SCAN puts the magnetic metals Cr, Fe and Co too low in energy beside many of their compounds, so one that has been made can seem unstable, most of all where that element is among its competing phases."], "structure": {"cell": {"a": 3.11, "c": 5.838}, "sites": [["W", "1a", 0, 0, 0], ["Cr", "1b", 0.5, 0.5, 0.2225], ["Al", "1a", 0, 0, 0.4665], ["Al", "1b", 0.5, 0.5, 0.733]], "relaxed_in": "r²SCAN", "starting_structure": "a calculated one from the Alexandria database"}, "values": {"unscreened_plasma_energy_of_free_electrons_eV": 4.08, "least_unscreened_plasma_energy_over_polarisations_eV": 2.49, "polarisation_of_plasmon_and_onset": "across c", "lowest_plasmon_eV": 19.85, "interband_onset_eV": null, "reflectance_percent": {"450 nm": 58, "550 nm": 52, "633 nm": 48, "650 nm": 48}, "permittivity_at_633_nm": {"ε1": 23, "ε2": 15}, "interband_ε2": {"0.5 eV": 3.5, "0.75 eV": 3.4, "1 eV": 5.9, "1.25 eV": 10, "1.5 eV": 13, "2 eV": 15, "3 eV": 33, "5 eV": 13}, "colour_CIELAB": {"L*": 77, "a*": -1, "b*": -6, "C*": 6}, "sunlight_absorbed_by_an_opaque_piece_percent": 50, "daylight_through_a_10_nm_film_percent": 17, "width_of_hyperbolic_range_eV": 0.21, "absorption_of_a_small_sphere_in_water_um2_per_um3": {"400 to 700 nm": 5.2, "700 to 1350 nm": 2.9}, "mean_interband_ε2_from_800_to_2500_nm": 7.1}, "ground_state": {"method": "r²SCAN", "program": "dft", "energy_above_hull_meV_per_atom": 132, "magnetic_order": "none"}, "notes_on_the_results": {"notes": ["The free electrons' plasma energy is 4.08 eV (4.7 across c and 2.5 along c). The plasmon is given for light polarised across c, where the crystal conducts best. That polarisation's ε₁ first rises through zero at 0.86 eV, but with an ε₂ of 8.5 that is too damped to count as a plasmon. The lowest zero that is sharp, or has little loss, is the plasmon at 19.85 eV.", "Up to 8 eV, the mean ε₂ of the transitions between bands has a local peak of 35 at 2.9 eV. For light polarised across c, the ε₂ of the transitions between bands is already over 1 at 0.3 eV, the lowest energy that is looked at, so no onset is given. A clear window, in which it stays under 1 just above the plasmon, is looked for only where the plasmon lies under 5 eV.", "Between 0.5 and 5 eV, a small sphere of it in water absorbs with its most prominent peak at 0.83 eV, where its cross-section for each volume is 7.0 μm² per μm³ and ε is −2.7 + 8.6i for the polarisation that absorbs most. By 5 eV that cross-section has risen further, to 41. The sphere's plasmon needs ε₁ near −3.5 and a small ε₂.", "From 0.55 eV to 0.76 eV the crystal is hyperbolic: ε₁ is negative for one polarisation and positive for another, and in both larger in size than ε₂. The loss matters least at 0.61 eV, where ε is −31 + 13i across c and 9.5 + 3.7i along c. Its lower end is set by the positive ε₁, and just beyond it ε is 4.8 + 5.1i along c. Its upper end is set by the negative ε₁, and just beyond it ε is −8.4 + 9.2i across c."]}, "run_times": {"this_property": ["r²SCAN single point with independent-particle optics (4 atoms, 980 k-points, 245-point k-mesh for the optics, 47 bands, k·p interpolation between the k-points): 30 s on 4 vCPUs (AMD EPYC)."]}}